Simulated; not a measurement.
{"formula": "EuAuSb", "space_group": "P6_3/mmc", "property": "sound speeds, the Debye temperature, and rough estimates of the thermal conductivity", "method": {"name": "Christoffel's equation for sound, starting from the crystal as relaxed in AM05", "program": "VASP 6.6.1", "in_general": "The elastic constants, from strained cells in the ground state's own method, give the speeds and the Debye temperature. Cahill's model gives the conductivity of a glass, and Slack's formula a rough one for the crystal, with no scattering calculated and the anharmonicity guessed from Poisson's ratio. In our test on 51 measured crystals, with r²SCAN's elastic constants, Slack's was typically off by a factor of 2.6, either way. The ground state's own program gives the stresses. Our own scripts fit the elastic constants to them, and apply the published formulas."}, "values": {"longitudinal_sound_speed_of_a_polycrystal_in_km/s": null, "shear_sound_speed_of_a_polycrystal_in_km/s": null, "Debye_mean_of_the_sound_speeds_in_km/s": null, "highest_sound_speed_in_any_direction_in_km/s": null, "lowest_sound_speed_in_any_direction_in_km/s": null, "acoustic_impedance_of_a_polycrystal_in_MRayl": null, "Debye_temperature_from_the_elastic_constants_in_K": null, "least_lattice_thermal_conductivity_at_300_K_by_Cahill's_model_in_W/(m_K)": null, "lattice_thermal_conductivity_at_300_K_by_Slack's_formula_in_W/(m_K)": null}, "structure": {"cell": {"a": 4.665, "c": 8.075}, "sites": [["Eu", "2a", 0, 0, 0], ["Au", "2c", "1/3", "2/3", 0.25], ["Sb", "2d", "1/3", "2/3", 0.75]], "relaxed_in": "AM05", "starting_structure": "a measured one from the Crystallography Open Database"}, "notes_on_the_results": {"notes": ["Sound, from the elastic constants by VASP's AM05: not settled, since a strained cell's calculation failed."]}, "run_times": {"this_calculation": ["The learned potential PET-OMat, finite-difference Hessian to precondition DFT's relaxation, 4 runs (6 atoms): 1 to 11 s each on 4 vCPUs (Intel Xeon), summing to 23 s.", "VASP, AM05 relaxation in a fixed cell for the elastic constants, 3 runs (6 atoms, 2,025 k-points, spin-polarised): from 8.4 min (1 step) to 4.7 h (4 steps) on 16 vCPUs, summing to 5.1 h.", "VASP, AM05 relaxation in a fixed cell for the elastic constants, unfinished (6 atoms, 2,025 k-points, spin-polarised): 6.0 h on 16 vCPUs (AMD EPYC).", "Together these used 178 vCPU-hours."]}}